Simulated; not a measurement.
{"formula": "CaMg2Cu2Sn2", "space_group": "R-3m", "property": "relaxed structure and formation energy", "method": {"name": "r²SCAN", "program": "dft", "known_error": "On alloys and other crystals with few anions or none in our tests, it missed measured formation enthalpies by 0.05 eV per atom and volumes by 1.5% on average. Its competing phases and elements may have used any of our builds. Put on one zero, their energies agreed within 0.13 meV per atom in nine of ten, but about one magnetic run in fifty ended in another state."}, "notes": ["A learned potential took the relaxation's first steps, and DFT finished it. No distortion of lower symmetry was looked for, except any that an order of spins or orbitals brings, so the crystal may be unstable against one.", "The values with spin–orbit coupling rest on a further run, with no atom moved. All the others leave it out.", "The hull is built from a list of measured and predicted phases of these elements, in the same method. Most of those were relaxed by a learned potential and then loosely by DFT, which in a few left the potential's cell as it was.", "In our tests the cohesive energies of 22 transition metals missed by 0.4 eV per atom on average, and a compound carries its elements' errors in proportion.", "The states at the Fermi level are averaged over about 0.1 eV.", "The formation energy is relative to fcc Ca, hcp Mg, fcc Cu and grey Sn.", "Our list of phases has no other structure of this formula, so none was compared.", "r²SCAN puts grey tin, the reference for Sn, about 0.1 eV per atom too far below white tin, the metal (against the real difference in Mehl et al., arXiv:2010.07168). So a metal's formation energy can be about 0.1 eV too high for each Sn atom, as our fit to measured intermetallics also finds, with a wide scatter. That changes its energy above the hull only where elemental Sn is a competing phase."], "structure": {"cell": {"a": 4.483, "c": 25.717}, "sites": [["Ca", "3a", 0, 0, 0], ["Mg", "6c", 0, 0, 0.1354], ["Cu", "6c", 0, 0, 0.4286], ["Sn", "6c", 0, 0, 0.2543]], "relaxed_in": "r²SCAN", "before_relaxation": {"source": "a calculated one from the Alexandria database", "space_group": "R-3m", "cell": {"a": 4.513, "c": 25.661}, "sites": [["Ca", "3a", 0, 0, 0], ["Mg", "6c", 0, 0, 0.137], ["Cu", "6c", 0, 0, 0.4375], ["Sn", "6c", 0, 0, 0.2555]]}}, "values": {"formation_energy_eV_per_atom": -0.308, "energy_above_hull_meV_per_atom": 58, "cohesive_energy_eV_per_atom": 3.14, "band_gap_eV": 0.0, "states_at_fermi_level_per_eV_per_atom": 0.21, "unenhanced_sommerfeld_coefficient_mJ_per_K2_per_mol_of_atoms": 0.49, "density_g_per_cm3": 5.04, "volume_Å3_per_atom": 21.32, "magnetic_order": "none", "formation_energy_with_spin_orbit_eV_per_atom": -0.308, "band_gap_with_spin_orbit_eV": 0.0, "states_at_fermi_level_with_spin_orbit_per_eV_per_atom": 0.21, "dimensions_of_bonding": 3, "is_polar": false, "nearest_neighbours_Å": {"Cu–Sn": 2.62, "Mg–Cu": 2.79, "Ca–Sn": 3.29}, "neighbours": {"Ca": "6 Sn at 3.29 Å, 2 Mg at 3.48 Å and 6 Cu at 3.56 Å", "Mg": "3 Cu at 2.79 Å, 4 Sn (3 at 2.97 and 1 at 3.06 Å), 3 Mg at 3.05 Å and 1 Ca at 3.48 Å", "Cu": "3 Sn at 2.62 Å, 3 Mg at 2.79 Å and 3 Ca at 3.56 Å", "Sn": "3 Cu at 2.62 Å, 4 Mg (3 at 2.97 and 1 at 3.06 Å) and 3 Ca at 3.29 Å"}, "shortest_distances_of_other_pairs_Å": {"Cu–Cu": 3.67}, "lowest_mixture_of_other_formulas": [{"formula": "CaMgSn", "space_group": "Pnma", "share_of_atoms": 0.429, "formation_energy_eV_per_atom": -0.65, "structure_is_from": "the Materials Project"}, {"formula": "MgCuSn", "space_group": "F-43m", "share_of_atoms": 0.286, "formation_energy_eV_per_atom": -0.189, "structure_is_from": "the Materials Project"}, {"formula": "MgCu4Sn", "space_group": "F-43m", "share_of_atoms": 0.286, "formation_energy_eV_per_atom": -0.118, "structure_is_from": "the Materials Project"}], "energy_above_that_mixture_meV_per_atom": 58}, "notes_on_the_results": {"notes": ["No moments survive from a start with parallel spins.", "Its electrons could fill whole bands, but these overlap the next by at least 1.38 eV."]}, "run_times": {"relaxation_and_ground_state": ["The learned potential PET-MAD, first guess at the structure, which DFT may not use (7 atoms): 13 s on 4 vCPUs (AMD EPYC).", "r²SCAN single point, 4 runs (7 atoms): from 7 s (256 k-points, light settings) to 16 s (722 k-points) on 4 vCPUs, summing to 45 s.", "r²SCAN relaxation, 2 runs (7 atoms): 11 s (722 k-points, 7 steps) and 16 s (338 k-points, 9 steps) on 16 vCPUs (AMD EPYC).", "r²SCAN single point with band energies (7 atoms, 392 k-points, bands at 156 k-points): 26 s on 4 vCPUs (AMD EPYC).", "r²SCAN single point with density of states (7 atoms, 196 k-points, 1,568-point k-mesh for the density of states): 16 s on 4 vCPUs (AMD EPYC).", "r²SCAN+SOC single point with density of states (7 atoms, 196 k-points, 1,568-point k-mesh for the density of states): 24 s on 16 vCPUs (AMD EPYC).", "Together these used 20 vCPU-minutes."]}}